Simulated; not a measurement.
{"formula": "K7NbAs4", "space_group": "Pmn2_1", "property": "effective masses", "method": {"name": "r²SCAN+rVV10 without spin–orbit coupling or phonons, as the bare bands' conductivity masses, averaged over each edge's carriers at 300 K", "program": "The DFT code and BoltzTraP2 26.3.1"}, "notes": ["A carrier's mass is the harmonic mean over directions.", "The distance to the next band is the least at one k-point, among the states within 0.1 eV of the edge.", "Coordinates of k are in the reciprocal axes of the conventional cell.", "The remaining notes are on the crystal's structure and ground state.", "The gap in r²SCAN+rVV10 is typically 20 to 30% too narrow, by our tests."], "caution": "Some of these results are doubtful; see the notes after them.", "structure": {"cell": {"a": 10.135, "b": 9.12, "c": 8.222}, "sites": [["K", "2a", 0, 0.0404, 0], ["K", "2a", 0, 0.3418, 0.2053], ["K", "2a", 0, 0.9109, 0.4727], ["K", "4b", 0.2093, 0.5348, 0.4921], ["K", "4b", 0.2149, 0.1667, 0.6628], ["Nb", "2a", 0, 0.6779, 0.8679], ["As", "2a", 0, 0.4127, 0.7889], ["As", "2a", 0, 0.685, 0.1696], ["As", "4b", 0.2057, 0.811, 0.772]], "relaxed_in": "r²SCAN+rVV10", "starting_structure": "a measured one from the Crystallography Open Database"}, "values": {"electron_mass_mₑ": 3.8, "electron_masses_by_direction_mₑ": {"along c": 2.8, "along b": 4.4, "along a": 5.0}, "electron_density_of_states_mass_mₑ": 7.2, "effective_density_of_conduction_states_at_300_K_per_cm3": 4.8e+20, "conduction_bottom_at": "zone-boundary point k = (0.5, 0.5, 0.5)", "distance_to_the_next_conduction_band_eV": 0.0, "hole_mass_mₑ": 6.0, "hole_masses_by_direction_mₑ": {"along a": 3.2, "along b": 8.2, "along c": 15}, "hole_density_of_states_mass_mₑ": 8.8, "effective_density_of_valence_states_at_300_K_per_cm3": 6.5e+20, "valence_top_at": "zone-boundary point k = (0, 0.5, 0)", "distance_to_the_next_valence_band_eV": 0.0}, "ground_state": {"method": "r²SCAN+rVV10", "program": "dft", "energy_above_hull_meV_per_atom": 0, "magnetic_order": "none"}, "notes_on_the_results": {"notes": ["Two bands meet at the conduction bottom, to within 5 meV.", "HSE06 puts the conduction bottom near k = (0, 0.5, 0.33), so the electrons' masses may differ from these.", "HSE06 puts the valence top at Γ, so the holes' masses may differ from these."], "on_the_method": {"known_error": "We have no test on bands as narrow as its electrons' and holes', whose masses depend strongly on the functional, and whose real carriers often hop as small polarons."}}, "run_times": {"this_property": ["r²SCAN+rVV10 single point with band energies, 7 runs (24 atoms, 3×3×3 k-mesh): from 10 s (bands at 1 k-point) to 2.5 min (bands at 320 k-points) on 16 vCPUs (AMD EPYC), summing to 8.0 min.", "BoltzTraP2, band interpolation and Boltzmann transport (24 atoms, 12 bands, 402 irreducible k-points): 7 s on 4 vCPUs (Intel Xeon).", "Together these used 2.1 vCPU-hours."]}}